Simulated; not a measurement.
{"material": "α-FeSi₂ on GaSb(001)", "family": "semiconductors under one contact", "design": {"semiconductor": "GaSb", "face": "(001)", "contact": "alpha-FeSi2"}, "name": "α-FeSi₂ on GaSb(001)", "semiconductor": "GaSb", "semiconductor_face": "(001)", "contact": "alpha-FeSi2", "contact_structure": "tetragonal", "contact_space_group": "P4/mmm", "spin": "none, so any magnetic order is left out", "terminating_element": null, "segregated_element": null, "method": "Periodic cells of alternating semiconductor and contact, each with two interfaces and its own orientation of the contact, which takes the strain. The learned potential PET-MAD chose each cell's endings and arrangement. Our DFT code then relaxed all but the semiconductor's middle in r²SCAN (PAW, 480 eV). A barrier joins r²SCAN's Fermi level to the bulk's HSE06 band edges through the electrostatic potential in that middle, with spin–orbit coupling in the valence edge. It and the interface energy are means of the cell's two interfaces. The interface energy is against the bulk semiconductor and the strained contact, whose strain energy is the learned potential's, at the chemical potentials given, which are in the middle of any range that is left free, and against the pure element for any added atoms. That with no reservoir has each cell at the potentials that favour it least, of those that the two crystals allow. A relaxation has settled once its forces are under 0.12 eV/Å and the next step promises under 0.03 eV, or once they are under 0.35 eV/Å and two steps have gained under 0.03 eV.", "check_against_measurements": {"summary": "The calculated electron barriers were compared with 84 published values, for cleanly laid metals and a few silicides on 16 semiconductors, and their difference between two semiconductors under one contact was 0.42 eV off (root mean square), or 0.38 eV without two partly finished cases. Diamond, SiC, GaN and ZnO were then set aside, as their barriers had been 0.6 to 1.2 eV off in separate checks of changing the contact, and on the other eleven it was 0.30 eV off, against 0.58 eV for predicting none, with barriers that were 0.16 eV too low on average, and nearly 0.4 eV on ZnS, ZnTe and CdTe. The difference between two contacts on one III–V crystal was worse than predicting none, and so was that between two nitrides or other such compounds on Si or Ge. On Ge, counting a later comparison, six of the seven contacts that were calculated under 0.35 eV measure 0.49 to 0.60. The ordered alloys, InAs, GaSb, AlSb, AlP, BP, BAs, BeTe, CdSe, the polar faces of CdS, compound contacts on any of these but Si and Ge, hole barriers, interface energies and the effect of changing the face are unchecked.", "properties": {"electron barrier": {"bar": "missed, with an error in a change of 0.42 eV, against a bar of 0.40 and 1.50 for predicting no change, once two partly finished cases are counted", "least_change_taken_as_resolved": "0.45 eV"}}, "failed": {"a barrier's change between two contacts on one III–V crystal": "an error in a change of 0.22 eV, against a bar of 0.40 and 0.17 for predicting no change", "a barrier's change between two nitrides or other such compounds on Si or Ge": "an error in a change of 0.36 eV, against a bar of 0.40 and 0.26 for predicting no change"}}, "notes": ["every interface is clean and at 0 K; the search lets the outer 3 to 4 Å of each crystal mix, which for a reactive metal can take up most or all of the contact, as that may be only 11 Å thick", "the search is short and can miss the lowest arrangement, and the barriers have no image lowering or band bending", "the k-mesh is shifted to leave out the zone's centre, so states at a band's very edge aren't sampled; a negative barrier means that the Fermi level lies in the band, and its size is rough", "VASP supplied the band edges' small steps from the k-mesh to the true extrema, and the spin–orbit shift"], "electron_barrier_eV": 0.37, "hole_barrier_eV": 0.16, "hse06_band_gap_eV": 0.54, "interface_energy_J_per_m2": 1.75, "interface_energy_with_no_reservoir_J_per_m2": 2.13, "values_are": "means over the cells", "cells_without_a_result": 0, "barrier_standard_error_eV": 0.08, "barrier_standard_error_is": "from the 0.14 eV by which such a contact's cells usually scatter", "chemical_potentials_against_the_elements_eV": {"Ga": -0.23, "Sb": -0.23, "Fe": -0.32, "Si": -0.16}, "cells": [{"contact_face": "(001)", "contact_strains_percent": [2.2, 2.2], "area_angstrom2": 37.6, "formula": "Fe16Ga17Sb16Si23", "electron_barrier_eV": 0.22, "hole_barrier_eV": 0.31, "interface_energy_J_per_m2": 1.63, "k_mesh": [4, 4, 1], "largest_force_eV_per_angstrom": 0.07, "relaxation_settled": true, "thickest_mixed_layer_angstrom": 1.3, "contact_atoms": 39, "contact_atoms_over_3.6_angstrom_from_the_semiconductors": 19, "structure_from_the_learned_potential": {"lattice_angstrom": [[4.336, 4.336, 0.0], [-4.336, 4.336, 0.0], [-1.536, 1.737, 36.825]], "species": ["Si", "Si", "Si", "Si", "Si", "Fe", "Fe", "Fe", "Fe", "Fe", "Si", "Si", "Si", "Ga", "Ga", "Fe", "Sb", "Sb", "Ga", "Ga", "Sb", "Sb", "Ga", "Ga", "Sb", "Sb", "Ga", "Ga", "Sb", "Sb", "Ga", "Ga", "Sb", "Sb", "Ga", "Ga", "Sb", "Sb", "Ga", "Ga", "Sb", "Sb", "Ga", "Sb", "Sb", "Ga", "Ga", "Fe", "Fe", "Fe", "Fe", "Fe", "Si", "Si", "Si", "Si", "Si", "Si", "Si", "Si", "Si", "Si", "Fe", "Fe", "Fe", "Fe", "Fe", "Si", "Si", "Si", "Si", "Si"], "cartesian_positions_angstrom": [[3.73, 4.784, -15.258], [1.087, 5.617, -15.255], [0.225, 3.009, -15.233], [-2.374, 3.911, -15.221], [-1.494, 6.456, -15.209], [1.989, 3.881, -14.033], [0.241, 7.381, -13.96], [-1.508, 2.135, -13.934], [-0.626, 4.732, -13.929], [1.063, 1.308, -13.839], [1.088, 5.629, -12.649], [3.631, 4.747, -12.569], [0.313, 3.04, -12.499], [-2.356, 3.897, -12.362], [-1.412, 6.492, -12.124], [-0.143, 4.651, -11.069], [2.3, 4.878, -10.15], [-2.262, 3.507, -9.803], [-0.013, 4.392, -8.599], [4.273, 4.324, -8.352], [0.049, 2.242, -6.945], [-0.04, 6.458, -6.894], [-2.168, 2.168, -5.366], [2.168, 2.168, -5.366], [-2.168, 4.336, -3.833], [2.168, 4.336, -3.833], [0.0, 0.0, -2.3], [0.0, 4.336, -2.3], [0.0, 2.168, -0.766], [0.0, 6.504, -0.766], [-2.168, 2.168, 0.766], [2.168, 2.168, 0.766], [-2.168, 4.336, 2.3], [2.168, 4.336, 2.3], [0.0, 0.0, 3.833], [0.0, 4.336, 3.833], [0.0, 2.168, 5.366], [0.0, 6.504, 5.366], [-2.168, 2.168, 6.913], [2.168, 2.165, 6.928], [1.804, 4.338, 8.482], [-1.797, 4.328, 8.482], [4.338, 4.335, 8.994], [-0.227, 7.146, 11.203], [0.23, 1.515, 11.21], [1.416, 4.193, 11.336], [-1.404, 4.466, 11.337], [-2.166, 6.499, 12.804], [-3.061, 3.926, 12.974], [3.062, 4.734, 12.978], [0.42, 5.603, 12.994], [-0.42, 3.057, 13.001], [2.167, 6.499, 14.142], [1.327, 3.862, 14.194], [-1.325, 4.804, 14.194], [-0.449, 7.352, 14.204], [0.454, 1.31, 14.204], [0.44, 1.294, 16.536], [-0.441, 7.356, 16.538], [-1.306, 4.771, 16.531], [2.166, 6.494, 16.502], [1.309, 3.886, 16.532], [3.035, 4.761, 17.902], [-2.17, 6.494, 17.919], [-3.035, 3.894, 17.897], [0.434, 5.625, 17.905], [-0.433, 3.026, 17.886], [0.429, 1.3, 19.263], [-0.435, 7.37, 19.248], [-1.303, 4.754, 19.257], [2.177, 6.502, 19.241], [1.294, 3.89, 19.27]]}, "structure_relaxed_in_r2scan": {"lattice_angstrom": [[4.336, 4.336, 0.0], [-4.336, 4.336, 0.0], [-1.535, 1.744, 36.887]], "species": ["Si", "Si", "Si", "Si", "Si", "Fe", "Fe", "Fe", "Fe", "Fe", "Si", "Si", "Si", "Ga", "Ga", "Fe", "Sb", "Sb", "Ga", "Ga", "Sb", "Sb", "Ga", "Ga", "Sb", "Sb", "Ga", "Ga", "Sb", "Sb", "Ga", "Ga", "Sb", "Sb", "Ga", "Ga", "Sb", "Sb", "Ga", "Ga", "Sb", "Sb", "Ga", "Sb", "Sb", "Ga", "Ga", "Fe", "Fe", "Fe", "Fe", "Fe", "Si", "Si", "Si", "Si", "Si", "Si", "Si", "Si", "Si", "Si", "Fe", "Fe", "Fe", "Fe", "Fe", "Si", "Si", "Si", "Si", "Si"], "cartesian_positions_angstrom": [[3.728, 4.79, -15.251], [1.094, 5.619, -15.258], [0.229, 3.008, -15.232], [-2.375, 3.899, -15.218], [-1.503, 6.464, -15.212], [1.986, 3.89, -14.008], [0.24, 7.374, -13.957], [-1.507, 2.136, -13.91], [-0.62, 4.738, -13.944], [1.066, 1.306, -13.833], [1.093, 5.618, -12.638], [3.633, 4.743, -12.552], [0.302, 3.049, -12.504], [-2.336, 3.907, -12.335], [-1.415, 6.498, -12.122], [-0.122, 4.66, -11.041], [2.28, 4.867, -10.12], [-2.267, 3.477, -9.748], [-0.063, 4.412, -8.571], [4.262, 4.33, -8.332], [0.048, 2.252, -6.941], [-0.04, 6.472, -6.873], [-2.168, 2.168, -5.366], [2.168, 2.168, -5.366], [-2.168, 4.336, -3.833], [2.168, 4.336, -3.833], [0.0, 0.0, -2.3], [0.0, 4.336, -2.3], [0.0, 2.168, -0.766], [0.0, 6.504, -0.766], [-2.168, 2.168, 0.766], [2.168, 2.168, 0.766], [-2.168, 4.336, 2.3], [2.168, 4.336, 2.3], [0.0, 0.0, 3.833], [0.0, 4.336, 3.833], [0.0, 2.168, 5.366], [0.0, 6.504, 5.366], [-2.168, 2.168, 6.886], [2.168, 2.166, 6.913], [1.808, 4.348, 8.449], [-1.804, 4.321, 8.451], [4.338, 4.334, 8.971], [-0.205, 7.134, 11.186], [0.208, 1.528, 11.188], [1.41, 4.217, 11.293], [-1.405, 4.442, 11.294], [-2.167, 6.497, 12.765], [-3.062, 3.928, 12.94], [3.066, 4.73, 12.94], [0.415, 5.6, 12.989], [-0.413, 3.058, 12.993], [2.168, 6.496, 14.137], [1.333, 3.86, 14.185], [-1.33, 4.8, 14.184], [-0.44, 7.351, 14.19], [0.444, 1.305, 14.192], [0.441, 1.296, 16.548], [-0.438, 7.359, 16.549], [-1.305, 4.771, 16.541], [2.167, 6.496, 16.516], [1.312, 3.889, 16.542], [3.037, 4.764, 17.926], [-2.168, 6.497, 17.948], [-3.034, 3.896, 17.917], [0.437, 5.627, 17.923], [-0.432, 3.029, 17.909], [0.432, 1.293, 19.307], [-0.427, 7.367, 19.291], [-1.299, 4.756, 19.3], [2.176, 6.503, 19.29], [1.294, 3.894, 19.313]]}}, {"contact_face": "(001)", "contact_strains_percent": [0.2, 0.2], "area_angstrom2": 94.0, "formula": "Fe52Ga44Sb39Si78", "electron_barrier_eV": 0.44, "hole_barrier_eV": 0.09, "interface_energy_J_per_m2": 2.01, "k_mesh": [4, 4, 1], "largest_force_eV_per_angstrom": 0.111, "relaxation_settled": true, "thickest_mixed_layer_angstrom": 0.0, "contact_atoms": 130, "contact_atoms_over_3.6_angstrom_from_the_semiconductors": 85, "structure_from_the_learned_potential": {"lattice_angstrom": [[4.336, 8.672, 0.0], [-8.672, 4.336, 0.0], [3.707, 2.963, 40.247]], "species": ["Si", "Si", "Si", "Si", "Si", "Si", "Si", "Si", "Si", "Si", "Si", "Si", "Si", "Fe", "Fe", "Fe", "Fe", "Fe", "Fe", "Fe", "Fe", "Fe", "Fe", "Fe", "Fe", "Fe", "Ga", "Ga", "Ga", "Ga", "Sb", "Sb", "Sb", "Ga", "Sb", "Sb", "Ga", "Ga", "Ga", "Ga", "Ga", "Sb", "Sb", "Sb", "Sb", "Sb", "Ga", "Ga", "Ga", "Ga", "Ga", "Sb", "Sb", "Sb", "Sb", "Sb", "Ga", "Ga", "Ga", "Ga", "Ga", "Sb", "Sb", "Sb", "Sb", "Sb", "Ga", "Ga", "Ga", "Ga", "Ga", "Sb", "Sb", "Sb", "Sb", "Sb", "Ga", "Ga", "Ga", "Ga", "Ga", "Sb", "Sb", "Sb", "Sb", "Sb", "Ga", "Ga", "Ga", "Ga", "Ga", "Sb", "Sb", "Sb", "Sb", "Sb", "Ga", "Ga", "Sb", "Sb", "Sb", "Ga", "Ga", "Sb", "Ga", "Ga", "Ga", "Ga", "Ga", "Fe", "Fe", "Fe", "Fe", "Fe", "Fe", "Fe", "Fe", "Fe", "Fe", "Fe", "Fe", "Fe", "Si", "Si", "Si", "Si", "Si", "Si", "Si", "Si", "Si", "Si", "Si", "Si", "Si", "Si", "Si", "Si", "Si", "Si", "Si", "Si", "Si", "Si", "Si", "Si", "Si", "Si", "Fe", "Fe", "Fe", "Fe", "Fe", "Fe", "Fe", "Fe", "Fe", "Fe", "Fe", "Fe", "Fe", "Si", "Si", "Si", "Si", "Si", "Si", "Si", "Si", "Si", "Si", "Si", "Si", "Si", "Si", "Si", "Si", "Si", "Si", "Si", "Si", "Si", "Si", "Si", "Si", "Si", "Si", "Fe", "Fe", "Fe", "Fe", "Fe", "Fe", "Fe", "Fe", "Fe", "Fe", "Fe", "Fe", "Fe", "Si", "Si", "Si", "Si", "Si", "Si", "Si", "Si", "Si", "Si", "Si", "Si", "Si"], "cartesian_positions_angstrom": [[3.046, 9.262, -13.725], [-1.879, 5.95, -13.682], [-2.559, 11.229, -13.675], [0.77, 6.25, -13.654], [1.119, 3.558, -13.646], [3.402, 6.54, -13.638], [-1.562, 3.225, -13.65], [-4.29, 2.88, -13.639], [-4.906, 8.157, -13.623], [-7.248, 5.244, -13.629], [0.403, 8.909, -13.603], [-2.226, 8.549, -13.61], [-4.609, 5.579, -13.592], [-3.051, 4.406, -12.54], [-4.12, 12.394, -12.514], [-0.1, 2.059, -12.47], [-3.743, 9.704, -12.44], [2.268, 5.032, -12.412], [1.933, 7.774, -12.394], [-0.4, 4.777, -12.41], [-2.756, 1.728, -12.358], [-3.368, 7.047, -12.337], [-5.79, 4.062, -12.329], [-1.109, 10.074, -12.314], [-0.722, 7.388, -12.294], [-6.094, 6.718, -12.26], [-4.046, 3.119, -10.821], [0.857, 3.42, -10.78], [-4.965, 8.321, -10.741], [0.394, 9.049, -10.669], [3.261, 9.264, -10.7], [-2.811, 11.275, -10.664], [1.071, 6.256, -10.606], [-2.255, 8.462, -10.626], [-2.089, 5.523, -10.556], [-6.035, 5.39, -10.128], [-4.078, 4.333, -8.507], [-3.864, 8.638, -8.487], [0.007, 4.36, -8.562], [-8.32, 4.484, -8.464], [-0.595, 8.694, -8.413], [-0.052, 10.852, -6.908], [-4.261, 6.505, -6.91], [-4.3, 10.863, -7.004], [-0.01, 2.242, -6.872], [-0.045, 6.518, -6.938], [2.168, 6.504, -5.366], [-2.168, 2.168, -5.366], [-2.168, 6.504, -5.366], [-2.168, 10.84, -5.366], [-6.504, 6.504, -5.366], [2.168, 8.672, -3.833], [-2.168, 4.336, -3.833], [-2.168, 8.672, -3.833], [-6.504, 4.336, -3.833], [-6.504, 8.672, -3.833], [-4.336, 8.672, -2.3], [0.0, 0.0, -2.3], [0.0, 4.336, -2.3], [0.0, 8.672, -2.3], [-4.336, 4.336, -2.3], [-4.336, 10.84, -0.766], [0.0, 2.168, -0.766], [0.0, 6.504, -0.766], [0.0, 10.84, -0.766], [-4.336, 6.504, -0.766], [-2.168, 6.504, 0.766], [-2.168, 10.84, 0.766], [-6.504, 6.504, 0.766], [2.168, 6.504, 0.766], [-2.168, 2.168, 0.766], [-2.168, 8.672, 2.3], [-6.504, 4.336, 2.3], [-6.504, 8.672, 2.3], [2.168, 8.672, 2.3], [-2.168, 4.336, 2.3], [0.0, 4.336, 3.833], [0.0, 8.672, 3.833], [-4.336, 4.336, 3.833], [-4.336, 8.672, 3.833], [0.0, 0.0, 3.833], [0.0, 6.504, 5.366], [0.0, 10.84, 5.366], [-4.336, 6.504, 5.366], [-4.336, 10.84, 5.366], [0.0, 2.168, 5.366], [-6.466, 6.472, 6.884], [2.16, 6.462, 6.91], [-2.222, 2.195, 6.92], [-2.165, 6.637, 6.889], [-2.138, 10.743, 6.992], [-2.626, 4.496, 8.336], [1.908, 8.631, 8.439], [-6.28, 8.603, 8.441], [-6.036, 4.338, 8.452], [-2.167, 8.616, 8.668], [-0.134, 4.118, 9.004], [-4.24, 12.818, 9.002], [0.031, 1.937, 10.632], [-2.851, 2.811, 10.996], [-4.142, 11.07, 11.071], [-3.54, 8.234, 11.093], [-0.859, 8.592, 11.124], [-0.28, 5.76, 11.105], [-3.206, 5.576, 11.126], [-5.943, 5.172, 11.174], [-6.294, 8.102, 11.219], [1.926, 8.596, 11.229], [-1.291, 11.229, 11.281], [-4.702, 6.709, 12.646], [-2.028, 7.037, 12.719], [0.293, 10.035, 12.75], [-7.356, 6.388, 12.738], [-1.375, 1.699, 12.744], [-4.366, 4.04, 12.761], [-2.386, 9.708, 12.782], [-5.011, 9.381, 12.796], [0.607, 7.394, 12.81], [-1.729, 4.393, 12.808], [-7.037, 3.685, 12.866], [0.978, 4.717, 12.936], [3.295, 7.711, 12.948], [-3.541, 8.184, 14.02], [-3.22, 5.564, 14.022], [-0.21, 3.192, 14.025], [-0.891, 8.54, 14.044], [-5.858, 5.24, 14.036], [0.149, 0.571, 14.041], [-1.187, 11.206, 14.061], [-2.869, 2.861, 14.055], [-6.159, 7.841, 14.058], [2.132, 6.212, 14.073], [1.776, 8.916, 14.085], [-0.563, 5.896, 14.097], [-3.858, 10.855, 14.121], [-2.873, 2.865, 16.405], [-3.21, 5.542, 16.392], [0.136, 0.543, 16.394], [-0.205, 3.192, 16.388], [-0.548, 5.875, 16.419], [-0.877, 8.539, 16.404], [-1.196, 11.201, 16.408], [-5.864, 5.209, 16.396], [-6.192, 7.858, 16.404], [2.132, 6.2, 16.409], [1.789, 8.881, 16.416], [-3.536, 8.193, 16.395], [-3.865, 10.861, 16.43], [-1.706, 4.368, 17.79], [-2.039, 7.037, 17.8], [-7.37, 6.369, 17.794], [0.966, 4.699, 17.787], [0.63, 7.372, 17.8], [0.296, 10.039, 17.805], [-4.37, 4.036, 17.79], [-4.701, 6.701, 17.802], [-5.036, 9.366, 17.801], [3.301, 7.706, 17.794], [-1.369, 1.702, 17.799], [-2.368, 9.701, 17.802], [-7.035, 3.704, 17.792], [-2.871, 2.871, 19.164], [-3.202, 5.535, 19.165], [0.135, 0.536, 19.16], [-0.201, 3.204, 19.157], [-0.534, 5.868, 19.162], [-0.868, 8.537, 19.17], [-1.202, 11.211, 19.165], [-5.87, 5.204, 19.165], [-6.206, 7.871, 19.163], [2.133, 6.204, 19.161], [1.801, 8.873, 19.167], [-3.536, 8.204, 19.169], [-3.87, 10.877, 19.162], [-2.875, 2.859, 21.493], [-3.206, 5.524, 21.496], [0.132, 0.522, 21.489], [-0.204, 3.193, 21.485], [-0.539, 5.864, 21.493], [-0.868, 8.528, 21.499], [-1.204, 11.199, 21.495], [-5.872, 5.191, 21.497], [-6.207, 7.862, 21.492], [2.128, 6.197, 21.494], [1.796, 8.861, 21.497], [-3.538, 8.194, 21.496], [-3.87, 10.864, 21.491], [-1.704, 4.357, 22.858], [-2.037, 7.029, 22.864], [-7.378, 6.361, 22.857], [0.958, 4.695, 22.853], [0.628, 7.363, 22.88], [0.297, 10.031, 22.866], [-4.372, 4.022, 22.873], [-4.705, 6.692, 22.866], [-5.038, 9.365, 22.859], [3.301, 7.697, 22.86], [-1.369, 1.696, 22.855], [-2.369, 9.696, 22.856], [-7.04, 3.691, 22.865], [-2.863, 2.858, 24.264], [-3.197, 5.524, 24.241], [0.128, 0.534, 24.247], [-0.211, 3.196, 24.264], [-0.545, 5.855, 24.256], [-0.88, 8.538, 24.276], [-1.203, 11.186, 24.264], [-5.88, 5.189, 24.26], [-6.219, 7.866, 24.218], [2.133, 6.196, 24.252], [1.804, 8.878, 24.239], [-3.53, 8.203, 24.259], [-3.864, 10.865, 24.252]]}, "structure_relaxed_in_r2scan": {"lattice_angstrom": [[4.336, 8.672, 0.0], [-8.672, 4.336, 0.0], [3.728, 2.977, 40.332]], "species": ["Si", "Si", "Si", "Si", "Si", "Si", "Si", "Si", "Si", "Si", "Si", "Si", "Si", "Fe", "Fe", "Fe", "Fe", "Fe", "Fe", "Fe", "Fe", "Fe", "Fe", "Fe", "Fe", "Fe", "Ga", "Ga", "Ga", "Ga", "Sb", "Sb", "Sb", "Ga", "Sb", "Sb", "Ga", "Ga", "Ga", "Ga", "Ga", "Sb", "Sb", "Sb", "Sb", "Sb", "Ga", "Ga", "Ga", "Ga", "Ga", "Sb", "Sb", "Sb", "Sb", "Sb", "Ga", "Ga", "Ga", "Ga", "Ga", "Sb", "Sb", "Sb", "Sb", "Sb", "Ga", "Ga", "Ga", "Ga", "Ga", "Sb", "Sb", "Sb", "Sb", "Sb", "Ga", "Ga", "Ga", "Ga", "Ga", "Sb", "Sb", "Sb", "Sb", "Sb", "Ga", "Ga", "Ga", "Ga", "Ga", "Sb", "Sb", "Sb", "Sb", "Sb", "Ga", "Ga", "Sb", "Sb", "Sb", "Ga", "Ga", "Sb", "Ga", "Ga", "Ga", "Ga", "Ga", "Fe", "Fe", "Fe", "Fe", "Fe", "Fe", "Fe", "Fe", "Fe", "Fe", "Fe", "Fe", "Fe", "Si", "Si", "Si", "Si", "Si", "Si", "Si", "Si", "Si", "Si", "Si", "Si", "Si", "Si", "Si", "Si", "Si", "Si", "Si", "Si", "Si", "Si", "Si", "Si", "Si", "Si", "Fe", "Fe", "Fe", "Fe", "Fe", "Fe", "Fe", "Fe", "Fe", "Fe", "Fe", "Fe", "Fe", "Si", "Si", "Si", "Si", "Si", "Si", "Si", "Si", "Si", "Si", "Si", "Si", "Si", "Si", "Si", "Si", "Si", "Si", "Si", "Si", "Si", "Si", "Si", "Si", "Si", "Si", "Fe", "Fe", "Fe", "Fe", "Fe", "Fe", "Fe", "Fe", "Fe", "Fe", "Fe", "Fe", "Fe", "Si", "Si", "Si", "Si", "Si", "Si", "Si", "Si", "Si", "Si", "Si", "Si", "Si"], "cartesian_positions_angstrom": [[3.038, 9.274, -13.731], [-1.894, 5.934, -13.687], [-2.587, 11.238, -13.697], [0.752, 6.246, -13.666], [1.098, 3.549, -13.669], [3.386, 6.532, -13.669], [-1.579, 3.223, -13.656], [-4.309, 2.878, -13.662], [-4.906, 8.143, -13.643], [-7.275, 5.231, -13.628], [0.4, 8.904, -13.621], [-2.254, 8.539, -13.623], [-4.63, 5.576, -13.609], [-3.077, 4.398, -12.552], [-4.146, 12.381, -12.512], [-0.111, 2.066, -12.458], [-3.773, 9.712, -12.455], [2.256, 5.027, -12.428], [1.931, 7.764, -12.425], [-0.405, 4.757, -12.408], [-2.773, 1.731, -12.367], [-3.393, 7.028, -12.347], [-5.797, 4.049, -12.343], [-1.131, 10.072, -12.36], [-0.731, 7.375, -12.327], [-6.122, 6.738, -12.298], [-4.078, 3.137, -10.838], [0.852, 3.419, -10.761], [-4.964, 8.316, -10.764], [0.369, 9.049, -10.705], [3.229, 9.264, -10.7], [-2.815, 11.282, -10.68], [1.065, 6.277, -10.62], [-2.279, 8.462, -10.7], [-2.076, 5.517, -10.569], [-6.017, 5.432, -10.14], [-4.079, 4.348, -8.477], [-3.828, 8.647, -8.499], [0.111, 4.316, -8.505], [-8.298, 4.46, -8.447], [-0.59, 8.692, -8.432], [-0.034, 10.84, -6.906], [-4.267, 6.518, -6.903], [-4.295, 10.852, -6.988], [-0.007, 2.208, -6.854], [-0.042, 6.509, -6.937], [2.168, 6.504, -5.366], [-2.168, 2.168, -5.366], [-2.168, 6.504, -5.366], [-2.168, 10.84, -5.366], [-6.504, 6.504, -5.366], [2.168, 8.672, -3.833], [-2.168, 4.336, -3.833], [-2.168, 8.672, -3.833], [-6.504, 4.336, -3.833], [-6.504, 8.672, -3.833], [-4.336, 8.672, -2.3], [0.0, 0.0, -2.3], [0.0, 4.336, -2.3], [0.0, 8.672, -2.3], [-4.336, 4.336, -2.3], [-4.336, 10.84, -0.766], [0.0, 2.168, -0.766], [0.0, 6.504, -0.766], [0.0, 10.84, -0.766], [-4.336, 6.504, -0.766], [-2.168, 6.504, 0.766], [-2.168, 10.84, 0.766], [-6.504, 6.504, 0.766], [2.168, 6.504, 0.766], [-2.168, 2.168, 0.766], [-2.168, 8.672, 2.3], [-6.504, 4.336, 2.3], [-6.504, 8.672, 2.3], [2.168, 8.672, 2.3], [-2.168, 4.336, 2.3], [0.0, 4.336, 3.833], [0.0, 8.672, 3.833], [-4.336, 4.336, 3.833], [-4.336, 8.672, 3.833], [0.0, 0.0, 3.833], [0.0, 6.504, 5.366], [0.0, 10.84, 5.366], [-4.336, 6.504, 5.366], [-4.336, 10.84, 5.366], [0.0, 2.168, 5.366], [-6.472, 6.48, 6.872], [2.16, 6.456, 6.879], [-2.217, 2.198, 6.904], [-2.158, 6.654, 6.872], [-2.138, 10.734, 6.974], [-2.621, 4.506, 8.296], [1.907, 8.625, 8.409], [-6.296, 8.615, 8.427], [-6.034, 4.335, 8.414], [-2.181, 8.625, 8.685], [-0.143, 4.086, 8.995], [-4.235, 12.825, 8.964], [0.032, 1.911, 10.599], [-2.866, 2.805, 10.993], [-4.149, 11.053, 11.044], [-3.544, 8.223, 11.12], [-0.848, 8.591, 11.134], [-0.277, 5.763, 11.095], [-3.217, 5.572, 11.14], [-5.93, 5.164, 11.17], [-6.279, 8.082, 11.198], [1.918, 8.601, 11.21], [-1.282, 11.225, 11.309], [-4.706, 6.691, 12.705], [-2.021, 7.037, 12.701], [0.294, 10.034, 12.796], [-7.332, 6.395, 12.724], [-1.401, 1.686, 12.729], [-4.369, 4.04, 12.808], [-2.39, 9.704, 12.786], [-5.013, 9.371, 12.768], [0.603, 7.397, 12.806], [-1.734, 4.397, 12.785], [-7.046, 3.677, 12.838], [0.982, 4.699, 12.905], [3.292, 7.71, 12.912], [-3.545, 8.179, 14.013], [-3.198, 5.568, 14.026], [-0.225, 3.182, 13.995], [-0.9, 8.53, 14.045], [-5.886, 5.215, 14.039], [0.144, 0.573, 14.012], [-1.206, 11.199, 14.065], [-2.856, 2.867, 14.053], [-6.163, 7.845, 14.057], [2.132, 6.205, 14.041], [1.79, 8.9, 14.084], [-0.551, 5.887, 14.076], [-3.874, 10.852, 14.1], [-2.87, 2.865, 16.404], [-3.209, 5.546, 16.392], [0.129, 0.544, 16.383], [-0.203, 3.192, 16.375], [-0.543, 5.875, 16.412], [-0.878, 8.537, 16.404], [-1.2, 11.199, 16.409], [-5.872, 5.21, 16.397], [-6.2, 7.86, 16.404], [2.132, 6.202, 16.397], [1.797, 8.878, 16.417], [-3.536, 8.194, 16.393], [-3.87, 10.863, 16.423], [-1.706, 4.368, 17.8], [-2.038, 7.036, 17.816], [-7.376, 6.37, 17.81], [0.962, 4.699, 17.797], [0.631, 7.37, 17.812], [0.295, 10.038, 17.817], [-4.372, 4.036, 17.802], [-4.704, 6.701, 17.815], [-5.04, 9.366, 17.81], [3.301, 7.704, 17.805], [-1.37, 1.702, 17.815], [-2.373, 9.701, 17.819], [-7.04, 3.704, 17.8], [-2.873, 2.868, 19.186], [-3.204, 5.531, 19.186], [0.132, 0.531, 19.183], [-0.203, 3.203, 19.182], [-0.535, 5.866, 19.186], [-0.869, 8.534, 19.191], [-1.205, 11.21, 19.185], [-5.873, 5.202, 19.185], [-6.21, 7.869, 19.184], [2.131, 6.2, 19.183], [1.8, 8.869, 19.188], [-3.54, 8.201, 19.189], [-3.873, 10.874, 19.185], [-2.874, 2.864, 21.522], [-3.205, 5.53, 21.523], [0.133, 0.527, 21.519], [-0.204, 3.201, 21.517], [-0.538, 5.871, 21.524], [-0.867, 8.533, 21.526], [-1.203, 11.203, 21.522], [-5.871, 5.198, 21.523], [-6.206, 7.869, 21.518], [2.129, 6.204, 21.522], [1.797, 8.866, 21.524], [-3.539, 8.198, 21.522], [-3.872, 10.87, 21.52], [-1.705, 4.362, 22.895], [-2.038, 7.036, 22.901], [-7.376, 6.369, 22.891], [0.959, 4.702, 22.893], [0.629, 7.371, 22.915], [0.297, 10.034, 22.902], [-4.373, 4.026, 22.905], [-4.705, 6.7, 22.903], [-5.038, 9.37, 22.891], [3.302, 7.702, 22.902], [-1.369, 1.699, 22.887], [-2.371, 9.7, 22.888], [-7.04, 3.694, 22.9], [-2.863, 2.86, 24.324], [-3.2, 5.529, 24.297], [0.132, 0.537, 24.305], [-0.211, 3.198, 24.322], [-0.543, 5.859, 24.312], [-0.881, 8.537, 24.335], [-1.203, 11.188, 24.317], [-5.88, 5.192, 24.307], [-6.214, 7.874, 24.279], [2.136, 6.199, 24.313], [1.806, 8.88, 24.302], [-3.536, 8.211, 24.325], [-3.863, 10.866, 24.307]]}}, {"contact_face": "(001)", "contact_strains_percent": [0.2, 0.2], "area_angstrom2": 94.0, "formula": "Fe41Ga46Sb40Si68", "electron_barrier_eV": 0.45, "hole_barrier_eV": 0.08, "interface_energy_J_per_m2": 1.63, "rough_electron_barriers_at_the_semiconductors_upper_and_lower_faces_from_the_field_in_its_middle_eV": [0.39, 0.51], "k_mesh": [4, 4, 1], "largest_force_eV_per_angstrom": 0.109, "relaxation_settled": true, "thickest_mixed_layer_angstrom": 1.2, "contact_atoms": 109, "contact_atoms_over_3.6_angstrom_from_the_semiconductors": 63, "structure_from_the_learned_potential": {"lattice_angstrom": [[4.336, 8.672, 0.0], [-8.672, 4.336, 0.0], [0.049, -2.477, 39.811]], "species": ["Si", "Si", "Si", "Si", "Si", "Si", "Si", "Si", "Si", "Si", "Si", "Si", "Si", "Fe", "Fe", "Fe", "Fe", "Fe", "Fe", "Fe", "Fe", "Fe", "Fe", "Fe", "Fe", "Fe", "Si", "Si", "Si", "Si", "Si", "Si", "Si", "Si", "Si", "Ga", "Ga", "Ga", "Fe", "Ga", "Ga", "Sb", "Sb", "Sb", "Sb", "Sb", "Ga", "Ga", "Ga", "Ga", "Ga", "Sb", "Sb", "Sb", "Sb", "Sb", "Ga", "Ga", "Ga", "Ga", "Ga", "Sb", "Sb", "Sb", "Sb", "Sb", "Ga", "Ga", "Ga", "Ga", "Ga", "Sb", "Sb", "Sb", "Sb", "Sb", "Ga", "Ga", "Ga", "Ga", "Ga", "Sb", "Sb", "Sb", "Sb", "Sb", "Ga", "Ga", "Ga", "Ga", "Ga", "Sb", "Sb", "Sb", "Sb", "Sb", "Ga", "Ga", "Ga", "Ga", "Ga", "Sb", "Sb", "Sb", "Sb", "Sb", "Ga", "Ga", "Ga", "Ga", "Ga", "Sb", "Sb", "Sb", "Sb", "Sb", "Ga", "Fe", "Ga", "Ga", "Ga", "Ga", "Ga", "Si", "Si", "Si", "Si", "Si", "Si", "Si", "Fe", "Fe", "Fe", "Fe", "Fe", "Fe", "Fe", "Fe", "Fe", "Fe", "Fe", "Fe", "Fe", "Si", "Si", "Si", "Si", "Si", "Si", "Si", "Si", "Si", "Si", "Si", "Si", "Si", "Si", "Si", "Si", "Si", "Si", "Si", "Si", "Si", "Si", "Si", "Si", "Si", "Si", "Fe", "Fe", "Fe", "Fe", "Fe", "Fe", "Fe", "Fe", "Fe", "Fe", "Fe", "Fe", "Fe", "Si", "Si", "Si", "Si", "Si", "Si", "Si", "Si", "Si", "Si", "Si", "Si", "Si"], "cartesian_positions_angstrom": [[3.657, 7.529, -15.528], [-3.7, 9.502, -15.526], [-1.33, 10.861, -15.523], [0.002, 8.508, -15.503], [-6.039, 8.149, -15.497], [1.273, 6.189, -15.494], [-2.373, 7.15, -15.484], [-7.027, 4.525, -15.48], [-2.024, 1.205, -15.478], [-3.338, 3.527, -15.478], [-1.035, 4.861, -15.458], [-4.689, 5.861, -15.451], [0.31, 2.536, -15.401], [-1.847, 8.991, -14.291], [-5.545, 10.003, -14.258], [-0.207, 0.65, -14.225], [-5.157, 3.987, -14.222], [-3.174, 11.316, -14.217], [1.806, 7.997, -14.2], [-6.501, 6.365, -14.168], [-1.569, 3.055, -14.152], [0.815, 4.424, -14.137], [0.46, 10.335, -14.114], [-2.838, 5.383, -14.087], [-0.544, 6.714, -14.047], [-4.185, 7.709, -14.052], [-4.954, 11.821, -12.862], [-3.737, 9.512, -12.854], [-1.398, 10.857, -12.807], [-6.142, 8.161, -12.759], [-0.015, 8.562, -12.744], [-3.39, 3.482, -12.714], [-0.944, 4.769, -12.709], [1.377, 6.259, -12.684], [-2.324, 7.294, -12.674], [-1.851, 1.229, -12.548], [-4.721, 5.807, -12.554], [-7.132, 4.689, -12.53], [-3.18, 11.11, -11.503], [2.987, 6.639, -10.622], [-3.167, 3.379, -10.317], [-2.219, 8.949, -10.326], [-1.438, 5.317, -10.252], [-6.23, 8.421, -10.045], [2.077, 9.198, -9.942], [-6.704, 4.171, -9.884], [-0.138, 8.715, -8.531], [0.239, 4.355, -8.531], [-4.118, 8.545, -8.489], [-4.465, 4.175, -8.417], [4.2, 8.812, -8.369], [-0.044, 10.767, -6.838], [-4.308, 6.405, -6.936], [-4.351, 10.816, -6.962], [0.003, 2.28, -6.874], [0.043, 6.533, -6.953], [2.168, 6.504, -5.366], [-2.168, 2.168, -5.366], [-2.168, 6.504, -5.366], [-2.168, 10.84, -5.366], [-6.504, 6.504, -5.366], [2.168, 8.672, -3.833], [-2.168, 4.336, -3.833], [-2.168, 8.672, -3.833], [-6.504, 4.336, -3.833], [-6.504, 8.672, -3.833], [-4.336, 8.672, -2.3], [0.0, 0.0, -2.3], [0.0, 4.336, -2.3], [0.0, 8.672, -2.3], [-4.336, 4.336, -2.3], [-4.336, 10.84, -0.766], [0.0, 2.168, -0.766], [0.0, 6.504, -0.766], [0.0, 10.84, -0.766], [-4.336, 6.504, -0.766], [-2.168, 6.504, 0.766], [-2.168, 10.84, 0.766], [-6.504, 6.504, 0.766], [2.168, 6.504, 0.766], [-2.168, 2.168, 0.766], [-2.168, 8.672, 2.3], [-6.504, 4.336, 2.3], [-6.504, 8.672, 2.3], [2.168, 8.672, 2.3], [-2.168, 4.336, 2.3], [0.0, 4.336, 3.833], [0.0, 8.672, 3.833], [-4.336, 4.336, 3.833], [-4.336, 8.672, 3.833], [0.0, 0.0, 3.833], [0.0, 6.504, 5.366], [0.0, 10.84, 5.366], [-4.336, 6.504, 5.366], [-4.336, 10.84, 5.366], [0.0, 2.168, 5.366], [-6.506, 6.467, 6.936], [2.165, 6.462, 6.92], [-2.169, 2.137, 6.87], [-2.162, 6.56, 6.856], [-2.168, 10.9, 6.931], [-2.275, 4.366, 8.294], [-2.096, 8.701, 8.417], [2.189, 8.659, 8.425], [-6.511, 8.608, 8.498], [-6.542, 4.348, 8.597], [-0.212, 4.377, 9.865], [-4.208, 8.654, 9.958], [0.042, 8.766, 9.991], [-4.278, 4.309, 10.036], [4.244, 8.625, 10.133], [0.272, 6.486, 11.336], [-0.572, 2.248, 11.521], [-3.752, 2.186, 11.579], [-4.322, 6.519, 11.597], [-4.453, 10.696, 11.61], [-6.714, 7.812, 11.682], [2.058, 5.528, 12.86], [-4.706, 3.347, 13.872], [-2.84, 10.882, 13.888], [-0.018, 6.105, 13.966], [-1.304, 8.428, 13.979], [2.536, 7.525, 14.007], [-2.31, 4.681, 14.142], [-3.685, 7.011, 14.146], [-0.895, 2.328, 14.169], [1.404, 3.787, 14.201], [1.027, 9.715, 14.205], [-6.04, 5.728, 14.211], [-5.002, 9.395, 14.278], [-3.171, 8.85, 15.478], [-2.799, 2.894, 15.529], [-6.462, 3.898, 15.526], [-1.836, 6.531, 15.535], [-4.138, 5.23, 15.542], [-0.494, 4.201, 15.557], [0.874, 1.952, 15.567], [2.853, 9.28, 15.571], [-0.796, 10.22, 15.581], [1.844, 5.541, 15.616], [-5.459, 7.52, 15.631], [0.511, 7.902, 15.644], [-4.463, 11.205, 15.722], [-8.291, 4.421, 16.831], [-4.658, 3.38, 16.85], [-1.329, 8.393, 16.863], [-2.619, 10.714, 16.866], [-2.314, 4.722, 16.876], [0.01, 6.054, 16.885], [2.356, 7.411, 16.894], [1.029, 9.733, 16.894], [-3.618, 7.051, 16.896], [-5.985, 5.68, 16.897], [-0.981, 2.396, 16.899], [1.357, 3.734, 16.911], [-4.976, 9.39, 16.915], [-8.304, 4.388, 19.204], [-0.975, 2.377, 19.235], [1.03, 9.723, 19.231], [-4.646, 3.377, 19.213], [-5.981, 5.705, 19.232], [1.355, 3.708, 19.239], [0.019, 6.046, 19.222], [-2.311, 4.711, 19.222], [-3.634, 7.045, 19.232], [-4.97, 9.38, 19.24], [2.365, 7.39, 19.226], [-1.312, 8.383, 19.217], [-2.631, 10.719, 19.218], [0.857, 1.878, 20.617], [-0.478, 4.213, 20.605], [-2.81, 2.883, 20.609], [-4.144, 5.21, 20.598], [-5.477, 7.545, 20.606], [1.859, 5.549, 20.608], [0.529, 7.884, 20.596], [-1.808, 6.546, 20.614], [-3.138, 8.884, 20.605], [-4.472, 11.226, 20.6], [2.866, 9.221, 20.616], [-0.804, 10.22, 20.608], [-6.478, 3.881, 20.615], [-8.313, 4.387, 22.025], [-0.978, 2.386, 21.998], [1.033, 9.723, 21.985], [-4.638, 3.386, 21.998], [-5.977, 5.708, 21.981], [1.351, 3.714, 21.981], [0.032, 6.05, 21.974], [-2.312, 4.707, 21.984], [-3.645, 7.042, 21.966], [-4.976, 9.393, 21.964], [2.36, 7.392, 21.987], [-1.296, 8.388, 21.968], [-2.638, 10.728, 21.99]]}, "structure_relaxed_in_r2scan": {"lattice_angstrom": [[4.336, 8.672, 0.0], [-8.672, 4.336, 0.0], [0.04, -2.463, 39.87]], "species": ["Si", "Si", "Si", "Si", "Si", "Si", "Si", "Si", "Si", "Si", "Si", "Si", "Si", "Fe", "Fe", "Fe", "Fe", "Fe", "Fe", "Fe", "Fe", "Fe", "Fe", "Fe", "Fe", "Fe", "Si", "Si", "Si", "Si", "Si", "Si", "Si", "Si", "Si", "Ga", "Ga", "Ga", "Fe", "Ga", "Ga", "Sb", "Sb", "Sb", "Sb", "Sb", "Ga", "Ga", "Ga", "Ga", "Ga", "Sb", "Sb", "Sb", "Sb", "Sb", "Ga", "Ga", "Ga", "Ga", "Ga", "Sb", "Sb", "Sb", "Sb", "Sb", "Ga", "Ga", "Ga", "Ga", "Ga", "Sb", "Sb", "Sb", "Sb", "Sb", "Ga", "Ga", "Ga", "Ga", "Ga", "Sb", "Sb", "Sb", "Sb", "Sb", "Ga", "Ga", "Ga", "Ga", "Ga", "Sb", "Sb", "Sb", "Sb", "Sb", "Ga", "Ga", "Ga", "Ga", "Ga", "Sb", "Sb", "Sb", "Sb", "Sb", "Ga", "Ga", "Ga", "Ga", "Ga", "Sb", "Sb", "Sb", "Sb", "Sb", "Ga", "Fe", "Ga", "Ga", "Ga", "Ga", "Ga", "Si", "Si", "Si", "Si", "Si", "Si", "Si", "Fe", "Fe", "Fe", "Fe", "Fe", "Fe", "Fe", "Fe", "Fe", "Fe", "Fe", "Fe", "Fe", "Si", "Si", "Si", "Si", "Si", "Si", "Si", "Si", "Si", "Si", "Si", "Si", "Si", "Si", "Si", "Si", "Si", "Si", "Si", "Si", "Si", "Si", "Si", "Si", "Si", "Si", "Fe", "Fe", "Fe", "Fe", "Fe", "Fe", "Fe", "Fe", "Fe", "Fe", "Fe", "Fe", "Fe", "Si", "Si", "Si", "Si", "Si", "Si", "Si", "Si", "Si", "Si", "Si", "Si", "Si"], "cartesian_positions_angstrom": [[3.665, 7.528, -15.543], [-3.693, 9.503, -15.551], [-1.321, 10.855, -15.543], [0.004, 8.514, -15.517], [-6.03, 8.147, -15.507], [1.293, 6.189, -15.51], [-2.362, 7.155, -15.495], [-7.02, 4.524, -15.493], [-2.006, 1.205, -15.482], [-3.329, 3.532, -15.484], [-1.022, 4.859, -15.463], [-4.684, 5.86, -15.463], [0.308, 2.528, -15.406], [-1.847, 9.01, -14.3], [-5.525, 10.0, -14.253], [-0.19, 0.631, -14.209], [-5.159, 3.978, -14.239], [-3.181, 11.313, -14.258], [1.823, 8.002, -14.218], [-6.497, 6.359, -14.183], [-1.565, 3.052, -14.147], [0.831, 4.421, -14.155], [0.47, 10.342, -14.121], [-2.824, 5.382, -14.088], [-0.515, 6.724, -14.077], [-4.176, 7.71, -14.086], [-4.947, 11.798, -12.849], [-3.714, 9.513, -12.863], [-1.4, 10.857, -12.829], [-6.124, 8.154, -12.762], [-0.026, 8.568, -12.746], [-3.382, 3.501, -12.715], [-0.914, 4.775, -12.728], [1.374, 6.25, -12.723], [-2.311, 7.302, -12.684], [-1.852, 1.227, -12.547], [-4.718, 5.796, -12.552], [-7.103, 4.687, -12.52], [-3.15, 11.121, -11.512], [2.824, 6.643, -10.676], [-3.202, 3.443, -10.308], [-2.174, 8.99, -10.352], [-1.41, 5.35, -10.296], [-6.203, 8.401, -10.052], [2.054, 9.2, -9.934], [-6.766, 4.102, -9.802], [-0.146, 8.7, -8.528], [0.248, 4.37, -8.541], [-4.082, 8.564, -8.485], [-4.504, 4.14, -8.392], [4.15, 8.819, -8.323], [-0.046, 10.742, -6.816], [-4.308, 6.397, -6.944], [-4.346, 10.816, -6.947], [0.0, 2.294, -6.866], [0.04, 6.525, -6.943], [2.168, 6.504, -5.366], [-2.168, 2.168, -5.366], [-2.168, 6.504, -5.366], [-2.168, 10.84, -5.366], [-6.504, 6.504, -5.366], [2.168, 8.672, -3.833], [-2.168, 4.336, -3.833], [-2.168, 8.672, -3.833], [-6.504, 4.336, -3.833], [-6.504, 8.672, -3.833], [-4.336, 8.672, -2.3], [0.0, 0.0, -2.3], [0.0, 4.336, -2.3], [0.0, 8.672, -2.3], [-4.336, 4.336, -2.3], [-4.336, 10.84, -0.766], [0.0, 2.168, -0.766], [0.0, 6.504, -0.766], [0.0, 10.84, -0.766], [-4.336, 6.504, -0.766], [-2.168, 6.504, 0.766], [-2.168, 10.84, 0.766], [-6.504, 6.504, 0.766], [2.168, 6.504, 0.766], [-2.168, 2.168, 0.766], [-2.168, 8.672, 2.3], [-6.504, 4.336, 2.3], [-6.504, 8.672, 2.3], [2.168, 8.672, 2.3], [-2.168, 4.336, 2.3], [0.0, 4.336, 3.833], [0.0, 8.672, 3.833], [-4.336, 4.336, 3.833], [-4.336, 8.672, 3.833], [0.0, 0.0, 3.833], [0.0, 6.504, 5.366], [0.0, 10.84, 5.366], [-4.336, 6.504, 5.366], [-4.336, 10.84, 5.366], [0.0, 2.168, 5.366], [-6.504, 6.47, 6.935], [2.164, 6.47, 6.919], [-2.169, 2.122, 6.861], [-2.161, 6.568, 6.841], [-2.164, 10.906, 6.923], [-2.27, 4.363, 8.249], [-2.088, 8.704, 8.392], [2.18, 8.659, 8.428], [-6.51, 8.624, 8.478], [-6.53, 4.344, 8.585], [-0.205, 4.357, 9.826], [-4.218, 8.684, 9.923], [0.027, 8.746, 10.007], [-4.235, 4.3, 10.006], [4.248, 8.593, 10.108], [0.146, 6.46, 11.351], [-0.465, 2.215, 11.48], [-3.871, 2.183, 11.607], [-4.236, 6.533, 11.58], [-4.472, 10.698, 11.619], [-6.669, 7.676, 11.813], [2.054, 5.492, 12.834], [-4.715, 3.39, 13.885], [-2.818, 10.869, 13.871], [-0.012, 6.091, 13.967], [-1.283, 8.428, 13.908], [2.522, 7.495, 13.985], [-2.322, 4.691, 14.109], [-3.672, 6.996, 14.158], [-0.922, 2.333, 14.156], [1.415, 3.783, 14.232], [1.029, 9.739, 14.182], [-6.057, 5.74, 14.21], [-5.015, 9.38, 14.266], [-3.167, 8.85, 15.45], [-2.811, 2.897, 15.538], [-6.47, 3.898, 15.546], [-1.825, 6.535, 15.563], [-4.141, 5.236, 15.57], [-0.488, 4.201, 15.534], [0.864, 1.952, 15.576], [2.852, 9.268, 15.54], [-0.804, 10.229, 15.588], [1.865, 5.537, 15.645], [-5.461, 7.528, 15.638], [0.526, 7.902, 15.609], [-4.469, 11.198, 15.674], [-8.306, 4.407, 16.827], [-4.67, 3.384, 16.861], [-1.312, 8.4, 16.847], [-2.634, 10.71, 16.865], [-2.311, 4.716, 16.877], [0.02, 6.054, 16.883], [2.363, 7.414, 16.881], [1.03, 9.725, 16.876], [-3.609, 7.06, 16.895], [-5.995, 5.683, 16.9], [-1.0, 2.398, 16.888], [1.346, 3.726, 16.917], [-4.961, 9.398, 16.912], [-8.313, 4.394, 19.21], [-0.98, 2.385, 19.24], [1.029, 9.727, 19.232], [-4.653, 3.385, 19.224], [-5.985, 5.716, 19.241], [1.35, 3.714, 19.25], [0.02, 6.051, 19.232], [-2.308, 4.715, 19.229], [-3.639, 7.054, 19.237], [-4.972, 9.389, 19.246], [2.364, 7.396, 19.231], [-1.31, 8.391, 19.217], [-2.639, 10.725, 19.226], [0.853, 1.882, 20.634], [-0.48, 4.216, 20.633], [-2.813, 2.888, 20.627], [-4.148, 5.216, 20.617], [-5.48, 7.551, 20.623], [1.859, 5.554, 20.63], [0.529, 7.89, 20.615], [-1.808, 6.551, 20.623], [-3.14, 8.89, 20.624], [-4.475, 11.231, 20.62], [2.862, 9.226, 20.636], [-0.806, 10.224, 20.625], [-6.483, 3.885, 20.639], [-8.321, 4.389, 22.066], [-0.982, 2.388, 22.038], [1.03, 9.729, 22.024], [-4.64, 3.387, 22.034], [-5.982, 5.716, 22.018], [1.355, 3.715, 22.016], [0.027, 6.054, 22.011], [-2.314, 4.714, 22.022], [-3.646, 7.045, 21.995], [-4.978, 9.395, 21.999], [2.36, 7.394, 22.027], [-1.299, 8.388, 21.998], [-2.641, 10.729, 22.024]]}}], "notes_on_the_results": {"notes": ["the search could add or remove atoms at the chemical potentials given, as if from a reservoir, and the interface energy includes what that gained; had the two crystals been their only source, with pure elements left over, the same cells would give 2.13 J/m², or less if those elements reacted in turn", "the calculated gap is 0.2 to 0.4 eV narrower than the measured one"]}, "run_times": ["structure search with the learned potential PET-MAD, 3 runs (72 to 213 atoms): 701 to 1,300 s each on 16 vCPUs (AMD EPYC).", "r²SCAN relaxation in our DFT code, 3 runs (72 to 213 atoms): 49 to 398 s each on 16 vCPUs (AMD EPYC, Intel Xeon).", "r²SCAN single point in our DFT code (72 atoms): 241 s on 16 vCPUs (Intel Xeon).", "r²SCAN single point in our DFT code, 2 runs (195 to 213 atoms): 357 to 365 s each on 60 vCPUs (Intel Xeon)."]}